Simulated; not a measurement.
{"subject": "Segregation of As in place of Si to the coincidence interface of tetragonal WSi2(110) with N-terminated TiN(111)", "series": ["Guests in place of Si at the coincidence interface of tetragonal WSi2(110) with N-terminated TiN(111), in which the guest changes", "As in place of Si at the interfaces of WSi2 (C11b), in which the other material or the faces that meet changes"], "method": "Plane-wave PAW r²SCAN, at a cutoff of 510 eV, with no spin–orbit coupling, zero-point energy or entropy. The periodic cell has 141 sites and one guest for every 0.71 nm² of the interface, 9.0 Å from its images. Its size is fixed, and its second interface, whose atoms are held, is 14.3 Å away across the WSi2. The learned potential PET-MAD proposed forms at the interface from 72 starts. r²SCAN relaxed 7 of those forms, mostly the likeliest to be lowest. The perfect crystal, in a cell of 81 sites, was searched likewise. Throughout, the perfect crystal included, the guest replaces one Si atom. It may prefer another sort of site, which isn't compared here. A guest beside a vacancy wasn't tried, and a large one may lie lower there. Nor was it tried on the sites of the TiN or inside that, where it may lie lower. Relaxations ran to 0.015 eV/Å, looser than the program's default, on 6 k-points with a Gaussian smearing of 0.25 eV. Each energy is a single point on 35 k-points, at a smearing of 0.15 eV, with a search for lower electronic states, extrapolated to no smearing. In those the program solves a few k-points and interpolates to the rest, which isn't its default, and the search's trials take a coarser mesh. The other cells' meshes are about as dense. The other methods are such single points on r²SCAN's lowest structures, scaled to their own volume of WSi2: PBEsol (480 eV, lengths × 0.9988) and RPBE (480 eV, lengths × 1.011). Neighbours are an element's atoms up to 1.25 times as far as its nearest. A segregation energy is a form's energy less that of the guest's lowest form in the perfect crystal, so a negative one means that the interface binds it. The perfect crystal's lowest form was also relaxed in r²SCAN in a cell of 432 sites. That changes its lowest energy by -0.05 eV in r²SCAN, -0.02 eV in PBEsol and -0.02 eV in RPBE, and the segregation energies count from there. Whether the guest would dissolve or precipitate isn't tested.", "known_errors": "In our tests on 6 cases at interfaces, twice the area moved the lowest segregation energy by 0.04 eV on average (8% of the mean size, and at most 0.11 eV), and the change in the work of separation by 0.07 eV on average (8% of the mean size, and at most 0.18 eV). Harder searches on other potentials found a form over 0.05 eV lower, in the bulk or at the interface, in none of 20 random cases, and on the faces in 4 of 20. None of those tests had a compound wire or SiO2. In MoSi2 and WSi2 a defect's energy can converge slowly with the cell's size. So a weak binding's sign may differ at a lower coverage. ", "lab_check": "Too few measurements could be compared to pass or fail our segregation energies at interfaces. Against the only one, a loosely measured enthalpy at Al's interface with Al₂O₃, r²SCAN bound the guest too weakly, by 57% of the measured size.", "clean_interface": {"method": "r²SCAN", "surface_cells_of_wire_and_partner": [4, 9], "angle_between_their_shortest_lattice_vectors_deg": 0.2, "wire_strain_percent": 0, "partner_principal_strains_percent": [1.2, 0.4], "wire_thickness_A": 14.3, "partner_thickness_A": 9.5, "wire_atoms_in_a_full_layer": 12, "wire_atoms_added_at_the_interface": 6, "wires_outer_layers": [{"atoms": 6, "spacing_from_the_partners_first_layer_A": 1.13}, {"atoms": 12, "spacing_from_the_partners_first_layer_A": 3.4}], "pairs_across_the_interface": {"Si-N": {"shortest_A": 1.7, "within_2.18_A": {"pairs_per_nm2": 12.7, "mean_A": 1.81}}, "Si-Ti": {"shortest_A": 2.63, "within_3.25_A": {"pairs_per_nm2": 14.1, "mean_A": 2.88}}, "W-N": {"shortest_A": 2.03, "within_2.8_A": {"pairs_per_nm2": 8.5, "mean_A": 2.15}}, "W-Ti": {"shortest_A": 2.76, "within_3.86_A": {"pairs_per_nm2": 8.5, "mean_A": 2.94}}}, "work_of_separation_J_m2": 3.21, "parted_face": "The faces keep the interface's own arrangement or number of atoms, so they aren't both perfect.", "work_of_adhesion_against_a_perfect_face_J_m2": 2.51, "work_of_parting_one_layer_within_the_wire_J_m2": 4.5, "found_by": "learned potentials' searches over translations and the number of the wire's formula units, with the lowest forms relaxed in r²SCAN. The orientation and termination were chosen, and the interface was kept sharp."}, "in_the_perfect_crystal": [{"form": "in place of Si", "r²SCAN": {"site_without_the_guest": {"neighbours": "9 Si at a mean 2.88 Å and 5 W at a mean 2.61 Å", "Voronoi_volume_A3": 13.4}, "guest_to_neighbours_A": {"W": [2.61, 2.61, 2.61, 2.61, 2.62], "Si": [2.64, 2.68, 2.68, 2.68, 2.69, 3.22, 3.22, 3.23, 3.23]}, "guest_Voronoi_volume_A3": 13.9, "largest_move_of_the_host_A": 0.06, "guest_Bader_charge_e": -0.55}}], "at_the_interface": [{"form": "in place of Si, 2.1 Å from the plane", "such_places_per_nm2": 1.41, "r²SCAN": {"site_without_the_guest": {"neighbours": "5 Si at a mean 2.68 Å and 4 W at a mean 2.62 Å", "Voronoi_volume_A3": 16.0}, "guest_to_neighbours_A": {"Si": [2.61, 2.7, 2.7, 2.78, 2.91], "W": [2.63, 2.63, 2.69, 2.74], "N": [3.5, 3.66, 4.07, 4.18]}, "guest_Voronoi_volume_A3": 16.8, "largest_move_of_the_host_A": 0.08, "guest_Bader_charge_e": -0.45, "segregation_energy_eV": -1.0}}, {"form": "in place of Si, 2.0 Å from the plane (the roomiest site)", "such_places_per_nm2": 1.41, "r²SCAN": {"site_without_the_guest": {"neighbours": "4 Si at a mean 2.58 Å and 4 W at a mean 2.62 Å", "Voronoi_volume_A3": 16.8}, "guest_to_neighbours_A": {"W": [2.57, 2.63, 2.67, 2.76], "Si": [2.62, 2.66, 2.67, 2.79]}, "guest_Voronoi_volume_A3": 17.8, "largest_move_of_the_host_A": 0.1, "guest_Bader_charge_e": -0.44, "segregation_energy_eV": -0.91}}, {"form": "in place of Si, 2.0 Å from the plane", "such_places_per_nm2": 1.41, "r²SCAN": {"site_without_the_guest": {"neighbours": "5 W at a mean 2.60 Å and 4 Si at a mean 2.65 Å", "Voronoi_volume_A3": 15.0}, "guest_to_neighbours_A": {"W": [2.46, 2.5, 2.68, 2.69, 2.8], "Si": [2.57, 2.6, 2.78, 2.95]}, "guest_Voronoi_volume_A3": 15.8, "largest_move_of_the_host_A": 0.08, "guest_Bader_charge_e": -0.6, "segregation_energy_eV": -0.83}}, {"form": "in place of Si, 2.1 Å from the plane", "such_places_per_nm2": 1.41, "r²SCAN": {"site_without_the_guest": {"neighbours": "5 Si at a mean 2.70 Å and 4 W at a mean 2.61 Å", "Voronoi_volume_A3": 15.9}, "guest_to_neighbours_A": {"W": [2.59, 2.61, 2.62, 2.74], "Si": [2.63, 2.65, 2.68, 2.79, 3.06, 3.19, 3.29]}, "guest_Voronoi_volume_A3": 16.7, "largest_move_of_the_host_A": 0.11, "guest_Bader_charge_e": -0.44, "segregation_energy_eV": -0.78}}, {"form": "in place of Si, 2.1 Å from the plane", "such_places_per_nm2": 1.41, "r²SCAN": {"site_without_the_guest": {"neighbours": "5 Si at a mean 2.69 Å and 4 W at a mean 2.60 Å", "Voronoi_volume_A3": 15.6}, "guest_to_neighbours_A": {"W": [2.56, 2.58, 2.66, 2.68], "Si": [2.61, 2.68, 2.71, 2.73, 3.07, 3.18]}, "guest_Voronoi_volume_A3": 16.3, "largest_move_of_the_host_A": 0.11, "guest_Bader_charge_e": -0.46, "segregation_energy_eV": -0.74}}, {"form": "in place of Si, 2.1 Å from the plane", "such_places_per_nm2": 1.41, "r²SCAN": {"site_without_the_guest": {"neighbours": "4 W at a mean 2.59 Å, 9 Si at a mean 2.92 Å and 1 N at a mean 3.20 Å", "Voronoi_volume_A3": 14.8}, "guest_to_neighbours_A": {"W": [2.57, 2.58, 2.61, 2.63], "Si": [2.66, 2.67, 2.69, 2.7, 3.11, 3.12, 3.21, 3.23, 3.23], "N": [3.16]}, "guest_Voronoi_volume_A3": 15.2, "largest_move_of_the_host_A": 0.08, "guest_Bader_charge_e": -0.4, "segregation_energy_eV": -0.56}}, {"form": "in place of Si, 0.2 Å from the plane (the tightest site)", "such_places_per_nm2": 1.41, "r²SCAN": {"site_without_the_guest": {"neighbours": "3 N at a mean 1.84 Å and 3 W at a mean 2.76 Å", "Voronoi_volume_A3": 11.8}, "guest_off_that_site_A": 1.34, "guest_to_neighbours_A": {"N": [1.9], "Si": [2.33, 2.4, 2.76], "W": [2.53]}, "guest_Voronoi_volume_A3": 14.0, "largest_move_of_the_host_A": 0.31, "guest_Bader_charge_e": -0.28, "segregation_energy_eV": 1.03}}], "lowest_form": {"segregation_energy_eV": {"r²SCAN": -1.0, "PBEsol": -0.97, "RPBE": -1.0}, "agreement": "The methods agree on the sign. In r²SCAN, PBEsol and RPBE the interface binds the guest. They span 0.03 eV, or 3% of the largest."}, "cohesion": {"method": "The cell is parted between its two materials by 13 Å of vacuum, with a dipole correction, and relaxed. The change in the work of separation is the guest's energy on the faces less that in its lowest form at the interface (Rice and Wang's measure), so a positive one strengthens it and a negative one embrittles it. This is ideal brittle parting, with no plasticity, and it matters only as far as the guest gathers there. r²SCAN relaxed 4 of the potential's forms on the faces. The two materials stay joined at the cell's second interface.", "lab_check": "This sort missed its lab check, of the sign of a guest's effect on adhesion. With the guest in the lowest form that counted on either face, r²SCAN (in some cases r²SCAN+rVV10) had the right sign in 12 of 13 cases where it lowers a measured adhesion, and in 6 of 11 where it raises one (3 of 11 before we found values on oxides' faces unsound, and stopped counting them). With the guest kept on the wire's face those were 9 of 13 and 9 of 11. Most of the measurements are loose, and a bare face can be far more reactive than a real one.", "doubts": ["Some of these results are doubtful; see the notes after them."], "with_the_guest_on_the_face_of_the_wire": {"form": "in place of Si, in the outermost plane of the face of WSi2", "r²SCAN": {"site_without_the_guest": {"neighbours": "3 W at a mean 2.50 Å"}, "guest_to_neighbours_A": {"W": [2.52, 2.55, 2.65]}, "largest_move_of_the_host_A": 0.14, "guest_Bader_charge_e": -0.6, "change_in_work_function_eV": 0.06, "segregation_energy_eV": -2.55}, "change_in_work_of_separation_eV_per_guest": {"r²SCAN": -1.55, "PBEsol": -1.38, "RPBE": -1.44}, "at_this_coverage": {"r²SCAN": {"J_m2": -0.35, "percent_of_the_clean_work": -10.9}}, "agreement": "The methods agree on the sign. In r²SCAN, PBEsol and RPBE it lowers the work of this parting, which may not be the easiest. They span 0.17 eV, or 11% of the largest."}, "with_the_guest_on_the_face_of_the_other_material": "No form there counted, so there's no value, though that parting may be the easier one.", "notes_on_the_results": {"doubts": ["So its faces are metastable, and the value of a guest that disturbs them is unsure by up to about 0.8 eV."]}}, "structure": {"about": "The lowest form at the interface, relaxed in r²SCAN, in Å, from the guest outwards. The interface is normal to z.", "cell": [[9.029, 0.0, 0.0], [4.46, 7.851, 0.0], [0.211, 0.855, 23.809]], "atoms": "As 0.00 0.00 0.00; Si 2.16 1.46 -0.18; W -2.25 -1.35 -0.19; W 2.25 -1.35 -0.22; W -0.08 2.66 -0.39; Si -0.01 -2.69 -0.22; Si -2.32 1.36 -0.22; W 1.10 0.64 -2.42; Si -1.16 -0.66 -2.44; Si -0.90 2.12 1.77; Si 1.11 -1.96 -2.47; Si -1.18 1.97 -2.49; Si 2.02 -1.69 2.14; N 1.47 -0.32 3.16; Si -1.85 -1.98 2.24; N -1.71 -0.42 3.21; W 3.17 0.67 1.96; W -3.15 0.75 2.08; N -0.20 2.38 3.30; N -0.38 -2.93 2.96; Si 3.36 -0.65 -2.44; W -3.43 0.65 -2.44; W -1.14 -3.28 -2.49; Si 1.09 3.30 -2.52; Si -4.49 -0.10 -0.07; Si 2.28 -3.89 -0.22; Si -2.29 -3.90 -0.20; Ti -0.17 -1.06 4.42; Si 3.35 1.96 -2.42; Si -3.40 -1.96 -2.43; Ti 1.36 1.46 4.21; Si -0.02 0.01 -4.74; Ti -1.74 1.47 4.35; N 2.94 2.40 3.15; N 2.77 -2.76 3.28; W 4.45 2.63 -0.15; Si -4.53 -2.65 -0.17; N -3.08 -2.79 3.27; Si 2.21 1.31 -4.73; W 2.23 -1.29 -4.73; W -2.28 -1.30 -4.72; Si -0.02 -2.62 -4.74; W -0.04 2.62 -4.74; Si -2.31 1.30 -4.73; Ti 2.93 -1.07 4.52; N -0.17 0.63 5.55; Ti -3.25 -1.08 4.43; N -4.64 -0.28 3.29; Si 4.26 3.26 2.23; Ti 1.41 -3.75 4.44; N 1.33 -1.98 5.60; Ti -1.71 -3.76 4.46; N -1.65 -1.99 5.62; N 2.80 0.67 5.62; Ti 4.37 1.48 4.48; N -3.15 0.65 5.65; Si 4.49 0.01 -4.73; Si 2.26 -3.92 -4.73; Si -2.25 -3.91 -4.75; N 1.28 3.24 5.55; N -1.71 3.26 5.56; Si 5.58 3.26 -2.44; Ti 1.32 -0.24 6.82; N 5.67 2.54 3.21; W -5.66 -3.25 -2.50; W 4.47 2.61 -4.73; Ti -1.68 -0.24 6.84; Si -4.53 -2.61 -4.73; Si -1.15 -0.65 -6.99; W 1.09 0.66 -7.01; Ti -0.18 2.38 6.74; Ti -4.62 -3.65 4.24; Si 1.13 -1.94 -7.02; Si -1.16 1.97 -7.03; Ti -0.13 -2.85 6.86; N -4.65 -2.02 5.64; Ti 2.79 2.38 6.80; W -1.14 -3.26 -6.99; Si 3.34 -0.65 -7.02; W -3.42 0.65 -6.99; Si 1.07 3.26 -7.02; N 4.32 3.27 5.64; Ti -3.23 2.38 6.85; Si 3.34 1.97 -7.00; Si -3.39 -1.95 -6.99; Ti -3.17 -2.84 6.83; N -0.17 -1.10 8.05; N 1.29 1.52 8.03; Ti -4.66 -0.24 6.85; N -1.68 1.51 8.04; N 2.84 -1.10 8.04; N -3.17 -1.11 8.08; N -0.20 4.11 8.01; N 4.32 1.51 8.05; Ti -0.17 0.64 9.28; Si -0.01 0.02 -9.35; N 2.80 4.12 8.03; Si 5.57 3.26 -7.00; W -5.65 -3.27 -6.99; Ti 1.33 -2.01 9.27; W -2.26 -1.29 -9.22; Si -0.02 -2.60 -9.27; Si -2.29 1.30 -9.27; W 2.23 -1.30 -9.29; W -0.05 2.61 -9.29; Ti -6.19 -2.83 6.84; Ti 2.82 0.63 9.23; Ti -1.66 -1.99 9.36; Si 2.19 1.30 -9.41; Ti 1.30 3.24 9.26; Ti -3.19 0.66 9.40; Ti -1.73 3.27 9.25; Si 2.27 -3.91 -9.23; Si 4.47 0.03 -9.28; Si -2.25 -3.94 -9.28; N -1.59 -0.18 10.37; W 4.45 2.62 -9.21; N 1.34 -0.21 10.48; Si -4.54 -2.62 -9.20; Ti -4.70 -1.99 9.32; N -0.17 -2.83 10.35; Ti 4.33 3.28 9.28; N -0.18 2.39 10.48; N 5.81 4.12 8.08; N 2.80 2.38 10.42; N -3.19 2.36 10.33; N 4.22 -0.18 10.31; N -3.18 -2.98 10.31; Si -1.27 -0.71 -11.70; Si 1.11 -1.92 -11.67; Si -1.14 1.95 -11.68; W 1.11 0.68 -11.84; Si -3.42 -1.97 -11.27; W -3.42 0.74 -11.43; W -1.06 -3.30 -11.44; Si 1.10 3.46 -11.76; Si 3.54 -0.72 -11.76; Si 3.30 1.94 -11.72; N -6.14 -2.84 10.34; Si 5.60 3.28 -11.31; W -5.70 -3.30 -11.47"}, "run_times": ["relaxations with the learned potential PET-MAD, which propose the guest's sites, 3 runs (81 to 141 atoms): 41 to 296 s each on 16 vCPUs (AMD EPYC).", "r²SCAN relaxation, 19 runs (81 to 141 atoms): 53 to 2,526 s each on 8 vCPUs (AMD EPYC, Intel Xeon).", "r²SCAN single point, with a search for lower electronic states, in the DFT code, 4 runs (81 atoms): 210 to 464 s each on 8 vCPUs (AMD EPYC, Intel Xeon).", "PBEsol stresses of the perfect crystal, for its lattice, in the DFT code (3 atoms): 22 s on 16 vCPUs (AMD EPYC).", "PBEsol single point, with a search for lower electronic states, in the DFT code, 4 runs (81 atoms): 87 to 503 s each on 8 vCPUs (AMD EPYC, Intel Xeon).", "RPBE stresses of the perfect crystal, for its lattice, in the DFT code (3 atoms): 25 s on 16 vCPUs (AMD EPYC).", "RPBE single point, with a search for lower electronic states, in the DFT code, 4 runs (81 atoms): 103 to 935 s each on 8 vCPUs (AMD EPYC, Intel Xeon).", "r²SCAN single point, with a search for lower electronic states, in the DFT code, 8 runs (141 atoms): 425 to 2,077 s each on 16 vCPUs (AMD EPYC, Intel Xeon).", "PBEsol single point, with a search for lower electronic states, in the DFT code (141 atoms): 363 s on 16 vCPUs (AMD EPYC).", "PBEsol single point, with a search for lower electronic states, in the DFT code, 2 runs (141 atoms): 27 to 34 s each on one H200.", "RPBE single point, with a search for lower electronic states, in the DFT code (141 atoms): 333 s on 16 vCPUs (Intel Xeon).", "RPBE single point, with a search for lower electronic states, in the DFT code, 2 runs (141 atoms): 31 to 38 s each on one H200.", "r²SCAN single point, with a search for lower electronic states, in the DFT code (141 atoms): 55 s on one H200.", "r²SCAN single point, with a search for lower electronic states, in the DFT code, 4 runs (141 to 432 atoms): 49 to 62 s each on one H100.", "PBEsol single point, with a search for lower electronic states, in the DFT code, 4 runs (141 to 432 atoms): 25 to 30 s each on one H100.", "RPBE single point, with a search for lower electronic states, in the DFT code, 4 runs (141 to 432 atoms): 24 to 35 s each on one H100.", "r²SCAN relaxation (432 atoms): 15 s on one H100."]}